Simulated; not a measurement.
{"formula": "Bi4SnTe7", "space_group": "P-3m1", "property": "Seebeck coefficient against doping and temperature", "of": {"carriers": "holes"}, "method": {"name": "Boltzmann equation at a constant relaxation time, on r²SCAN's bands with spin–orbit coupling and without rVV10", "program": "The DFT code and BoltzTraP2 26.3.1", "known_error": "In our tests on six undoped semimetals at 300 K, it had the wrong sign in four, and missed the measured coefficients by 9 to 177 μV/K. In later tests with the DFT code on ScAs and WSi₂, whose bands overlap by over 1 eV, it had the right signs, and missed their small coefficients by up to 7 μV/K. In our tests on 18 doped crystals with gaps under 1 eV in r²SCAN, it missed 76 measured coefficients by 24 μV/K in the median, and nine in ten by under 100. Our checks add no k-points between the lines that a note describes, so a value can occasionally be off by several times what they show, above all where many bands cross near an edge, as in a supercell."}, "notes": ["Each mass is that of one parabolic band with as many holes and the same conductivity or Seebeck coefficient. Those are of the holes alone, and count the undoped crystal's own among them. The Seebeck mass is null where no such band was found.", "The values without an axis are for grains of all orientations side by side.", "While one sign of carrier conducts, the coefficient depends on how the relaxation time changes with energy, and not on its length. The second set of values has scattering in proportion to the density of states, which in doped crystals missed measurements by more, nearly always falling short, and sometimes had the wrong sign.", "The highest power factor is sought among the dopings of 10¹⁷ to 10²¹ per cm³ that give the coefficient the carriers' own sign, and leave the Fermi level within 0.5 eV of the gap.", "Doping only moves the Fermi level in the static crystal's bands, which is crude at 10²¹ per cm³. Phonon drag and polarons are left out, and whether the crystal can be so doped or so heated isn't calculated.", "The remaining notes are on the crystal's structure and ground state.", "Without spin–orbit coupling, the gap in r²SCAN+rVV10 of a compound of Pb, Bi or Po can be far wider than the real one, as it is in PbTe and Bi₂Te₃.", "With spin–orbit coupling a gap in r²SCAN+rVV10 is usually too narrow, so it needn't be nearer the real one than the gap without."], "caution": "Some of these results are doubtful; see the notes after them.", "structure": {"cell": {"a": 4.407, "c": 24.574}, "sites": [["Bi", "2d", "1/3", "2/3", 0.159], ["Bi", "2d", "1/3", "2/3", 0.4172], ["Sn", "1a", 0, 0, 0], ["Te", "1b", 0, 0, 0.5], ["Te", "2c", 0, 0, 0.2281], ["Te", "2d", "1/3", "2/3", 0.6523], ["Te", "2d", "1/3", "2/3", 0.9246]], "relaxed_in": "r²SCAN+rVV10", "starting_structure": "a calculated one from the Materials Project"}, "values": {"net_doping_per_cm3": [1e+18, 1e+19, 1e+20, 1e+21], "seebeck_coefficient_microvolt_per_K": {"300 K": [99, 180, 119, -9], "600 K": [14, 35, 126, 39], "900 K": [-24, -16, 51, 76]}, "seebeck_coefficient_with_scattering_by_density_of_states_microvolt_per_K": {"300 K": [-50, 7, 34, null], "600 K": [-72, -69, -25, -21], "900 K": [-77, -78, -73, -29]}, "seebeck_coefficient_by_axis_microvolt_per_K": {"a": {"300 K": [66, 160, 117, null], "600 K": [-14, 7, 112, 39], "900 K": [-44, -37, 27, 72]}, "c": {"300 K": [291, 262, 124, null], "600 K": [225, 226, 178, null], "900 K": [145, 152, 175, null]}}, "conductivity_over_relaxation_time_1e18_per_ohm_m_s": {"300 K": [1.4, 1.9, 9.5, null], "600 K": [4.2, 4.2, 6.5, null], "900 K": [7.2, 7.1, 7.4, null]}, "conductivity_over_relaxation_time_by_axis_1e18_per_ohm_m_s": {"a": {"300 K": [1.8, 2.3, 11, null], "600 K": [5.5, 5.5, 7.6, 22], "900 K": [9.6, 9.5, 9.3, 21]}, "c": {"300 K": [0.63, 1.2, 6.7, null], "600 K": [1.5, 1.7, 4.1, null], "900 K": [2.3, 2.4, 3.6, null]}}, "undoped_seebeck_coefficient_microvolt_per_K": {"300 K": 84, "600 K": 12, "900 K": -24}, "undoped_seebeck_coefficient_with_scattering_by_density_of_states_microvolt_per_K": {"300 K": -56, "600 K": -72, "900 K": -77}, "undoped_seebeck_coefficient_by_axis_microvolt_per_K": {"a": {"300 K": 50, "600 K": -16, "900 K": -44}, "c": {"300 K": 292, "600 K": 224, "900 K": 145}}, "undoped_conductivity_over_relaxation_time_1e18_per_ohm_m_s": {"300 K": 1.4, "600 K": 4.2, "900 K": 7.2}, "undoped_conductivity_over_relaxation_time_by_axis_1e18_per_ohm_m_s": {"a": {"300 K": 1.8, "600 K": 5.6, "900 K": 9.6}, "c": {"300 K": 0.59, "600 K": 1.4, "900 K": 2.3}}, "undoped_carriers_of_each_sign_per_cm3": {"300 K": 6e+18, "600 K": 3e+19, "900 K": 6.9e+19}, "fermi_level_below_the_valence_band_top_eV": {"300 K": [-0.03, -0.01, 0.06, 0.19], "600 K": [-0.06, -0.06, 0.01, 0.18], "900 K": [-0.1, -0.09, -0.04, 0.16]}, "conductivity_mass_in_electron_masses": {"300 K": [0.22, 0.23, 0.3, null], "600 K": [0.48, 0.48, 0.55, null], "900 K": [0.81, 0.81, 0.86, null]}, "seebeck_mass_in_electron_masses": {"300 K": [0.95, 0.96, 0.98, null], "600 K": [0.98, 0.98, 0.96, 0.67], "900 K": [1.0, 1.0, 1.0, 0.98]}, "highest_power_factor_over_relaxation_time_1e10_W_per_m_K2_s": {"300 K": null, "600 K": null, "900 K": null}, "doping_at_that_power_factor_per_cm3": {"300 K": null, "600 K": null, "900 K": null}, "seebeck_coefficient_at_that_power_factor_microvolt_per_K": {"300 K": null, "600 K": null, "900 K": null}, "gap_of_these_bands_eV": 0.03}, "ground_state": {"method": "r²SCAN+rVV10", "program": "dft", "energy_above_hull_meV_per_atom": 1, "magnetic_order": "none"}, "notes_on_the_results": {"notes": ["The undoped crystal's own electrons and holes change the coefficient by 10 μV/K or more up to 10¹⁹ per cm³ at 300 K, up to 10²⁰ at 600 K and up to 10²⁰ at 900 K, and the second set's often at heavier doping and lower temperature too. Those values, of which some even have their sign reversed, hang on the gap, and on giving electrons and holes the same relaxation time. r²SCAN usually makes a gap too narrow. HSE06 gives these bands a gap of 0.06 eV.", "The bands have a gap of 0.03 eV, against a gap of 0.68 eV without spin–orbit coupling. A narrow gap or an overlap can change much with the method, and these results with it.", "The sums count the calculated bands' states within 1.2 eV of the band edges, with BoltzTraP2's limit on the Fermi function's argument (fd._FD_XMAX) set to 60. For the second set, our script finds the mean squared velocity at each energy in bins of 0.005 meV, on up to eight randomly shifted k-meshes.", "BoltzTraP2 interpolated the bands from 913 k-points that symmetry leaves distinct, and misses further points near the edges by about 1 meV. The crystal's lattice planes lie up to 24.6 Å apart, so each k-point near a band edge was put on a line of 16 across the zone, at right angles to those planes. As a check, the sums were repeated with lines of half as many, and with a Fourier series that is smoother from one line to the next, and on a coarser mesh of the interpolated bands, each time with other random shifts. That changes the given tables of Seebeck coefficients and conductivities by 5% or less, with a coefficient's size taken as at least 86 μV/K and at most 500. Any that it changes by over 5%, or doesn't give, is null, as is an axis's coefficient wherever its conductivity is. So is any mass or power factor that rests on one, or itself changes by over 10%, or whose best doping isn't settled.", "The undoped values hang on the gap, and the coefficient above all on the assumption that electrons and holes have the same relaxation time. At 300 and 600 K the two sets disagree even in its sign, so the bands alone don't settle it."]}, "run_times": {"this_property": ["r²SCAN single point, 2 runs (12 atoms): 9 s (25 k-points) and 14 s (144 k-points) on 4 vCPUs (AMD EPYC).", "r²SCAN single point with band energies (12 atoms, 98 k-points, bands at 39 k-points): 11 s on 16 vCPUs (AMD EPYC).", "r²SCAN single point with band energies (12 atoms, 98 k-points, bands at 3 k-points): 14 s on 4 vCPUs (AMD EPYC).", "r²SCAN+SOC single point with band energies, 8 runs (12 atoms, 98 k-points): from 28 s (bands at 19 k-points) to 5.0 min (bands at 196 k-points) on 16 vCPUs, summing to 20 min.", "BoltzTraP2, band interpolation and Boltzmann transport, 4 runs (12 atoms, 12 bands): from 32 s (461 irreducible k-points) to 94 s (913 irreducible k-points) on 4 vCPUs (AMD EPYC), summing to 4.2 min.", "Together these used 5.8 vCPU-hours."]}}